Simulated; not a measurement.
{"formula": "YMgInS4", "space_group": "Imma", "property": "point defect", "of": {"defect": "Zr on Y's site"}, "method": {"name": "r²SCAN supercell at one k-point, searched from several starting structures in PBEsol, corrected for its size, and set against HSE06's band edges", "program": "VASP 6.6.1, with our DFT code for the band edges and the permittivity, and pydefect 0.10.1 for the correction"}, "notes": ["Charges from +1 to −1 were calculated, in a supercell of 56 atoms whose images lie 11.0 Å apart. There, at one mean-value k-point, away from Γ, VASP relaxed ten defect structures with PBEsol, and then, with r²SCAN, the best at each charge that the defect held. A relaxation stops, often at its first step in the second functional, once it is predicted to gain under 4 meV more in the first or 8 meV in the second, and that gain is counted. One that runs out of steps may have up to 50 meV left. The size correction (after Kumagai and Oba) uses a static permittivity of 12.4 to 12.7 by axis.", "Only the nearest neighbours are listed, so longer bonds may be left out.", "The remaining notes are on the crystal's structure and ground state.", "The gap in r²SCAN is typically 20 to 30% too narrow, by our tests."], "caution": "Some of these results are doubtful; see the notes after them.", "structure": {"cell": {"a": 7.718, "b": 7.772, "c": 10.917}, "sites": [["Y", "4a", 0, 0, 0], ["Mg", "4c", 0.25, 0.25, 0.25], ["In", "4e", 0, 0.25, 0.6317], ["S", "8h", 0, 0.0213, 0.2485], ["S", "8i", 0.2446, 0.25, 0.0089]], "relaxed_in": "r²SCAN", "starting_structure": "a calculated one from the Alexandria database"}, "values": {"host_band_gap_eV": 1.72, "stable_charges": [1, 0], "further_charges_may_be_stable": true, "transition_levels": [{"charges": "+1/0", "above_valence_band_eV": 1.7, "below_conduction_band_eV": 0.02, "kind": "shallow donor"}], "formation_energy_with_fermi_level_at_valence_band_top_eV": {"+1": -1.78, "0": -0.08}, "formation_energy_with_fermi_level_in_mid_gap_eV": -0.92, "growth_for_these_energies": {"favours_the_defect": "most", "chemical_potentials_from_elements_at_0_K_eV": {"Zr": -3.08, "Y": -4.28}, "in_equilibrium_with": ["the phases into which the crystal would decompose, in its place", "solid MgS from the Materials Project", "solid Y₂S₃ (structure by analogy)", "solid MgIn₂S₄ from the Materials Project", "solid InS from the Materials Project", "solid Y₂ZrS₅ from the Materials Project"]}}, "ground_state": {"method": "r²SCAN", "program": "our DFT code", "energy_above_hull_meV_per_atom": 28, "magnetic_order": "none"}, "notes_on_the_results": {"notes": ["Aligned by the mean electrostatic potential, HSE06's valence-band top lies 0.41 eV below r²SCAN's, and its conduction-band bottom 0.10 eV above r²SCAN's, whose gap is 1.21 eV with the supercell's settings. Unless it is said below, a deep level stays put while those edges move, so its depth changes by that edge's shift.", "The level (+1/0) is shallow: no deeper state of its electron was found by a search that began in PBEsol, and a hydrogen-like model with a calculated band mass of 0.23 free-electron masses binds it by roughly 0.02 eV.", "At a charge of +1, it has 6 S at 2.58 Å, where Y had 6 S at 2.71 Å.", "These energies put the crystal 28 meV per atom above its competing phases of other formulas, which is within the functional's error, so it is taken as level with them, which narrows the chemical potentials' range or fixes them.", "Where Zr has a partly filled d or f shell, its levels are less sure, since r²SCAN misplaces such a shell. At a charge of −1 the extra electrons spread widely from each of the search's usual starting structures that settled in PBEsol, whose conduction band lies too low. So four distorted starting structures were relaxed again at a k-point where that band lies 0.73 eV higher. None gave a settled structure with those electrons localised in the gap. A DX centre isn't ruled out.", "With the Fermi level at the valence-band top, the formation energy is 2.48 eV at a charge of −1. By these runs that charge is never stable, and in a larger cell the defect may not keep it.", "When neutral it costs about nothing, so it mixes freely with the host."], "on_the_method": {"known_error": "Twenty donors' levels were 0.15 eV from measured ones on average, but the seven deeper than 0.1 eV were 0.4 off and the worst 1.4; formation energies were 0.5 eV off for Schottky and Frenkel pairs, nearly all in halides, and a like calculation of neutral oxygen vacancies was 0.8 eV off."}}, "run_times": {"this_property": ["Our DFT code, r²SCAN single point (14 atoms, 3×3×3 k-mesh): 11 s on 4 vCPUs (Intel Xeon).", "Our DFT code, HSE06 single point (14 atoms, 48 k-points): 53 s on 16 vCPUs (Intel Xeon).", "Our DFT code, r²SCAN single point with band energies (14 atoms, 4×4×4 k-mesh, bands at 4 k-points): 18 s on 4 vCPUs (Intel Xeon).", "Our DFT code, r²SCAN DFPT Γ-point phonons, permittivity and Born charges with their ground state (14 atoms, 4×4×4 k-mesh, 5×5×5 k-mesh for the density and further k-points of its own for the field's response): 68 s on 16 vCPUs (AMD EPYC).", "pydefect, finite-size charge corrections, 10 runs: 2 s each on 4 vCPUs (Intel Xeon), summing to 20 s.", "Its runs, timed or not, include those on the perfect crystal, and any on an element, but not those behind its hull of competing phases."]}}